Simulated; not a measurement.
{"formula": "Ba3Te4O11", "space_group": "P-1", "property": "surface energy and band edges", "of": {"face": "(0 0 1)", "termination": "O (out of BaO3), with Te at 1.44 Å, BaO2 (out of BaO3) at 1.96 Å and O at 2.32 Å beneath it as cut"}, "method": {"name": "r²SCAN on a slab, with HSE06 for the band edges that are marked so", "program": "dft", "known_error": "In our tests on ten faces, ionisation energies were on average 0.4 eV off in HSE06 and 0.8 in r²SCAN, and up to 1.1 and 1.7 too low (MgO), and seven faces' affinities 0.3 and 0.4 eV off on average, and up to 0.9 and 1.2; the surface energy is untested."}, "notes": ["The cut isn't flat, but goes round some atoms.", "The slab is bare and stoichiometric. A learned potential (PET-OMat) chose its cut and starting positions, from which r²SCAN relaxed it, with its middle held. A reconstruction may have been missed.", "The values leave out spin–orbit coupling.", "The remaining notes are on the crystal's structure and ground state.", "The gap in r²SCAN is typically 20 to 30% too narrow, by our tests."], "caution": "Some of these results are doubtful; see the notes after them.", "values": {"surface_energy_J_per_m2": 0.45, "ionisation_energy_eV": 5.21, "electron_affinity_eV": 1.52, "ionisation_energy_hse06_eV": 5.72, "electron_affinity_hse06_eV": 1.27, "gap_at_face_eV": 3.68, "tensile_surface_stress_averaged_over_directions_N_per_m": 0.2, "outer_atoms_move_out_from_slab_middle_A": {"O": -1.41}}, "structure": {"cell": {"a": 7.948, "b": 9.518, "c": 10.079, "alpha": 97.93, "beta": 110.9, "gamma": 103.06}, "sites": [["Ba", "2i", 0.1416, 0.4089, 0.1767], ["Ba", "2i", 0.2839, 0.5432, 0.6269], ["Ba", "2i", 0.3097, 0.015, 0.1131], ["Te", "2i", 0.0497, 0.7596, 0.2829], ["Te", "2i", 0.0776, 0.8773, 0.7029], ["Te", "2i", 0.4391, 0.1935, 0.5387], ["Te", "2i", 0.4716, 0.3078, 0.943], ["O", "2i", 0.0039, 0.0573, 0.1535], ["O", "2i", 0.0581, 0.6771, 0.1082], ["O", "2i", 0.0657, 0.602, 0.3721], ["O", "2i", 0.1474, 0.2787, 0.4129], ["O", "2i", 0.2097, 0.7601, 0.8051], ["O", "2i", 0.264, 0.3518, 0.8104], ["O", "2i", 0.334, 0.8658, 0.3606], ["O", "2i", 0.4, 0.3156, 0.1], ["O", "2i", 0.405, 0.1023, 0.8787], ["O", "2i", 0.4612, 0.6075, 0.3608], ["O", "2i", 0.4817, 0.2069, 0.372]], "relaxed_in": "r²SCAN", "starting_structure": "a measured one from the Crystallography Open Database", "slab": {"atoms": 108, "thickness_A": 27.4, "surface_cell": {"a": 7.95, "b": 9.52, "gamma": 103.1}}}, "ground_state": {"method": "r²SCAN", "program": "dft", "energy_above_hull_meV_per_atom": 0, "magnetic_order": "none"}, "notes_on_the_results": {"notes": ["Relaxing moves O atoms by up to 4.1 Å, so the values are of a face that has rearranged, and may no longer end as it was cut.", "The cut breaks 16.3 Ba–O (2.64 to 2.89 Å) bonds per nm², besides 2.7 Ba–O (3.38 Å) contacts, for the two new faces together.", "Another cut of this face gives 0.45 J/m²."]}, "run_times": {"this_property": ["The learned potential PET-OMat, first guess at the structure, which DFT may not use (36 atoms): 11 s on 4 vCPUs (AMD EPYC).", "The learned potential PET-OMat, screening and relaxations of candidate slabs, 4 runs: from 3.1 min (at most 128 atoms, 1 face) to 12 min (at most 128 atoms, 12 faces) on 16 vCPUs (AMD EPYC), summing to 24 min.", "r²SCAN relaxation in a fixed cell, 10 runs (6 k-points, cell with vacuum): from 52 s (72 atoms, 12 steps) to 2.6 min (108 atoms, 11 steps) on 16 vCPUs (AMD EPYC), summing to 16 min.", "r²SCAN single point, 17 runs: from 12 s (36 atoms, 18 k-points) to 85 s (108 atoms, 9 k-points, cell with vacuum) on 16 vCPUs (AMD EPYC), summing to 10 min.", "r²SCAN single point with band energies, 6 runs: from 10 s (36 atoms, 12 k-points, bands at 1 k-point) to 3.3 min (108 atoms, 6 k-points, bands at 17 k-points, cell with vacuum) on 16 vCPUs (AMD EPYC), summing to 13 min.", "HSE06 single point with band energies (36 atoms, 12 k-points, bands at 4 k-points): 36 s on 32 vCPUs (AMD EPYC).", "HSE06 single point, 4 runs (72 atoms, 4 k-points, cell with vacuum): 2.3 to 3.4 min each on 16 vCPUs, summing to 11 min.", "Together these used 20 vCPU-hours.", "These runs were for 5 cuts of its faces together."]}}